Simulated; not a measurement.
{"formula": "SrMn2(PO4)2", "space_group": "P-1", "property": "band gap and magnetic moments under pressure", "method": {"name": "r²SCAN+U (U = 1.7 eV on Mn), from cells of slightly less and more volume with the shape and atoms relaxed, at 0 K", "program": "dft", "known_error": "In our tests of r²SCAN on nine mostly stiff crystals without moments, the gap's dE/d ln V was on average 1.0 eV from the measured one and its dE/dP 7 meV per GPa, though a soft crystal's error per GPa can be many times that, and those tests say nothing of a magnet's slopes."}, "notes": ["The remaining notes are on the crystal's structure and ground state.", "In our tests on oxides of divalent Mn or Ni, the gap in r²SCAN with a U was mostly too narrow, by up to 1.8 eV.", "r²SCAN+U can choose the wrong magnetic order, or give one to a crystal that really has none."], "caution": "Some of these results are doubtful; see the notes after them.", "structure": {"cell": {"a": 8.863, "b": 9.179, "c": 9.051, "alpha": 69.04, "beta": 89.92, "gamma": 89.34}, "sites": [["Sr", "2i", 0.2405, 0.198, 0.3172], ["Sr", "2i", 0.2637, 0.6141, 0.8951], ["Mn", "2i", 0.1042, 0.7423, 0.483], ["Mn", "2i", 0.216, 0.9006, 0.1138], ["Mn", "2i", 0.2635, 0.383, 0.6225], ["Mn", "2i", 0.424, 0.0083, 0.7459], ["P", "2i", 0.074, 0.5315, 0.2721], ["P", "2i", 0.0802, 0.9529, 0.7318], ["P", "2i", 0.4269, 0.2186, 0.9656], ["P", "2i", 0.4383, 0.7466, 0.5502], ["O", "2i", 0.0655, 0.8087, 0.6823], ["O", "2i", 0.0763, 0.9632, 0.2981], ["O", "2i", 0.0931, 0.3985, 0.4397], ["O", "2i", 0.0949, 0.4389, 0.7641], ["O", "2i", 0.1165, 0.8931, 0.9084], ["O", "2i", 0.1533, 0.4749, 0.1529], ["O", "2i", 0.1502, 0.6795, 0.2805], ["O", "2i", 0.2018, 0.0629, 0.6314], ["O", "2i", 0.3116, 0.6234, 0.5903], ["O", "2i", 0.3278, 0.1064, 0.0988], ["O", "2i", 0.3809, 0.2073, 0.8057], ["O", "2i", 0.3907, 0.8852, 0.402], ["O", "2i", 0.4151, 0.383, 0.9633], ["O", "2i", 0.4077, 0.8426, 0.9938], ["O", "2i", 0.4089, 0.3229, 0.469], ["O", "2i", 0.4532, 0.7999, 0.6936]], "relaxed_in": "r²SCAN+U (U = 1.7 eV on Mn)", "starting_structure": "a calculated one from the Materials Project"}, "values": {"gap_slope_with_pressure_meV_per_GPa": 9.4, "gap_slope_with_log_volume_eV": -0.78, "least_direct_gap_slope_with_log_volume_eV": -1.05, "log_moment_slope_with_log_volume": 0.06, "hydrostatic_bulk_modulus_GPa": 83.5}, "ground_state": {"method": "r²SCAN+U", "program": "dft", "energy_above_hull_meV_per_atom": 0, "band_gap_eV": 3.97, "magnetic_order": "ferrimagnetic"}, "notes_on_the_results": {"notes": ["With 2% less and more volume (steps of 0.02 in ln V), and the shape and atoms relaxed, in the same magnetic order, the pressure changes by +1.74 and −1.60 GPa, which is a bulk modulus of 83.5 GPa. Each 1% of volume changes a by 0.39%, b by 0.26% and c by 0.36%, and the angles too.", "The r²SCAN+U gap changes by +15 meV when squeezed and by −17 meV when stretched, so dE/d ln V is −0.78 eV and dE/dP is 9.4 meV per GPa.", "The least direct gap changes by +18 meV when squeezed and by −24 meV when stretched, so its dE/d ln V is −1.05 eV and its dE/dP is 12.5 meV per GPa.", "The integral of the spin density's size, which is 0.75 μB per atom, changes by −0.13% when squeezed and by +0.12% when stretched, so d ln m/d ln V is 0.06.", "A slope of under 1 eV in the volume is within the method's error, so even its sign is unsure.", "The remaining notes are on the crystal's structure and ground state.", "Its opposed Mn moments are equal, as in an antiferromagnet, and it counts as ferrimagnetic only because no symmetry relates their sites."]}, "run_times": {"this_property": ["r²SCAN+U relaxation in a fixed cell, 11 runs (52 atoms, 64 k-points, spin-polarised): from 2.4 min (5 steps) to 4.9 min (6 steps) on 16 vCPUs, summing to 40 min.", "r²SCAN+U single point with band energies, 3 runs (52 atoms, 64 k-points, bands at 55 k-points, spin-polarised): 1.8 to 2.5 min each on 16 vCPUs (AMD EPYC), summing to 6.2 min.", "Together these used 12 vCPU-hours."]}}